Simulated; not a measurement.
{"formula": "U2ScB6C3", "space_group": "P6/mmm", "property": "magnetic ground state among collinear orders", "method": {"name": "r²SCAN", "program": "dft", "known_error": "On compounds of Ce, Yb and the actinides in our tests, it told rightly whether a magnet has a net moment or is an antiferromagnet in 29 of 41, and gave moments to 30 of 43 that have no magnetic order."}, "notes": ["The moments are spins alone, and a site's is that within a sphere whose radius is about 0.4 of its atom's shortest bond.", "The values with spin–orbit coupling rest on a further run, with no atom moved and the spins started along c. All the others leave it out.", "A partly filled 5f shell has several states in r²SCAN, and a calculation can end in one that is up to 0.1 eV per atom above the lowest, with another gap and another ranking of the magnetic orders. In our tests, r²SCAN's volumes for metals with moments on uranium ran from 4% too small to 7% too large. In our tests against measurement, r²SCAN bound uranium's carbides too weakly, by 0.05 to 0.3 eV per atom, and most where they have least carbon.", "The moments on uranium are the spins alone, without the orbital moment, which opposes the spin and is usually as large or larger. The real moments on uranium, and their order, may be quite different, and in many such metals they vanish.", "The fillings of the 5f orbitals in these states weren't compared, so some of the difference between them may not be a coupling of the spins.", "DFT can miss strong correlation in the 5f bands of uranium, so the real states at the Fermi level may be quite different.", "r²SCAN can give a metal moments that are too large, or that the real one lacks, and can choose the wrong order."], "caution": "Some of these results are doubtful; see the notes after them.", "structure": {"cell": {"a": 6.527, "c": 3.431}, "sites": [["U", "2c", "1/3", "2/3", 0], ["Sc", "1a", 0, 0, 0], ["B", "6k", 0.2721, 0, 0.5], ["C", "3g", 0.5, 0, 0.5]], "relaxed_in": "r²SCAN", "starting_structure": "a calculated one from the Open Quantum Materials Database"}, "values": {"magnetic_order": "antiferromagnetic", "kind_of_order_is_decided_in_this_method": true, "net_moment_μB_per_formula_unit": 0.0, "site_moments_μB": {"U": [1.56, -1.56], "C": [0.05, -0.05, 0.0]}, "with_spin_orbit": {"sizes_of_spin_moments_μB": {"U": 1.31}}, "without_it_on_the_same_k_points": {"sizes_of_spin_moments_μB": {"U": 1.57}}, "list_of_orders": [{"order": "the ground state's order (spins opposed in none of the U–U pairs at 3.43 Å and 2/3 at 3.77 Å)", "energy_meV_per_magnetic_atom": -32}, {"order": "spins opposed in none of the U–U pairs at 3.43 Å and all at 3.77 Å", "energy_meV_per_magnetic_atom": -24}, {"order": "spins opposed in none of the U–U pairs at 3.43 Å and 1/3 at 3.77 Å", "energy_meV_per_magnetic_atom": -12.7}, {"order": "parallel spins", "energy_meV_per_magnetic_atom": 0}, {"order": "spins opposed in all of the U–U pairs at 3.43 Å and none at 3.77 Å", "energy_meV_per_magnetic_atom": 13.2}]}, "ground_state": {"method": "r²SCAN", "program": "dft", "energy_above_hull_meV_per_atom": 0}, "notes_on_the_results": {"notes": ["By their coarse meshes of k-points, the list's energies can be several meV off.", "Spins are parallel out to 3.43 Å, and opposed in 2/3 of the U–U pairs at 3.77 Å and in 2/3 at 5.10 Å. The spins form alternating (110) layers, 3.3 Å apart.", "This is the lowest state found from nine collinear starts. The list's distances and energies, per U, are from rougher runs with fewer k-points, on the structure relaxed from parallel spins. With the two compared states relaxed and with the full k-points, this state lies 33 meV per U below parallel spins. The list leaves out further states, from +38 up."]}}